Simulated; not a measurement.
{"material": "amorphous Al₀.₆Ge₀.₄O₁.₇ on Si", "family": "amorphous insulators on silicon, germanium and other cubic channels", "design": {"channel": "Si", "host": "Al", "guest": "Ge", "share": 0.4, "nitrogen": 0}, "what": "one periodic stack of amorphous Al₀.₆Ge₀.₄O₁.₇ and Si(001), with two interfaces", "formula": "Al30Ge20O101Si88", "method": "A stack is periodic, with two abrupt interfaces on Si(001), and has no native oxide, interlayer, hydrogen or fixed charge. The insulator has just enough extra anions to take the electrons of the faces' cut bonds. The insulator was melted and quenched between the faces by the learned potential PET-MAD, with every mass set to 25 u, under restraints that keep the channel whole, its back bonds free of anions, the anions apart and the film unpolarised. Then r²SCAN relaxed it for up to about eight steps at one k-point, with the channel's inner planes held, and lined up the two sides by the potentials at their atoms. The insulator's edges are medians over 6 cells of the glass alone, which PET-MAD quenched and r²SCAN relaxed. They are from PBE0 with 1/ε∞ of exact exchange, in one snapshot of PET-MAD's zero-point and 300 K vibrations. The channel's edges are HSE06's at r²SCAN's lattice, with the valence edge raised as spin–orbit coupling raises r²SCAN's. The code is our DFT code, but for the channel's lattice and spin–orbit shift and the glass's ε∞, which are VASP's.", "check_against_measurements": {"summary": "This method failed its check, against internal photoemission from one group on 12 channels and photoemission from seven groups on silicon. Between channels, a change in the insulator's conduction edge over the channel's valence edge was 0.68 eV off (root mean square), where 0.5 was allowed and predicting no change gives 0.70. A change of insulator was 0.69 eV off for electrons, against 0.64, and 0.87 for holes, against 0.92. Without silica, both were about twice as far off as predicting no change. Against internal photoemission, the conduction edges of insulators other than silica lay 0.5 eV too low on silicon, on average, and 0.5 eV too high on germanium. Barriers for holes were 0.7 eV too high on average, and Al₂O₃'s and HfO₂'s on silicon 0.9 to 2.3 eV too high. Nine of the alloy channels weren't compared, SiGe among them. The channel's gap, which the barrier for electrons subtracts, is unchecked, as are the density, the permittivity and the bonds.", "properties": {}}, "caveats": ["The potential feels no long-range field, and it sets where the ions near the interface end up, and so the interface's dipole. Melting eight pairs again in r²SCAN moved their mean barriers by up to 0.7 eV, and the standard errors leave that out.", "A stack has a gap if r²SCAN gives it over 0.3 eV at its one k-point. The others are averaged in, and the mean is unsound if they are the majority.", "By our own rule, a cell is partly crystallised if its cations' strongest Bragg peak is over half a perfect crystal's. Glassy ones have 0.15 to 0.4 of it, and some lie between.", "The hybrid's gaps of these glasses can miss those of real films by about 2 eV either way. Silica's is 9.9 eV against a measured 8.9 (Afanas'ev and Stesmans, 2000)."], "why_null": "On silicon, melts by this potential put the conduction edges of Al₂O₃, AlN and ZrO₂ 0.9 to 1.7 eV below those from internal photoemission, so such melts' barriers are left null where the cations are mostly Al or mostly Zr.", "against_photoemission": "This very pair wasn't compared. In the check's Al₂O₃ on Si, the insulator's conduction edge over the channel's valence edge is 1.37 eV below the median of 4 series of measurements (whose values span 0.6 eV), and the barrier for holes is 1.87 eV above the median of 6 series of measurements (whose values span 1.0 eV). This design may miss by another amount.", "this_stack": {"electron_barrier_ev": null, "hole_barrier_ev": null, "r2scan_gap_at_one_k_point_ev": 0.089}, "mean_of_all_stacks": {"electron_barrier_ev": null, "hole_barrier_ev": null, "percent_with_a_gap": 0.0}, "partly_crystallised": false, "strongest_bragg_peak_of_the_cations": 0.199, "mean_atom_of_the_channel_faces": {"bonds_to_insulator_anions": 2.062, "bonds_to_insulator_cations": 0.0, "bonds_along_the_face": 0.0, "share_with_under_four_bonds": 0.0}, "largest_force_left_ev_angstrom": 0.103, "quench_ps": 13.8, "structure_from_learned_potential": {"lattice_angstrom": [[10.88, 0.0, 0.0], [0.0, 10.88, 0.0], [0.0, 0.0, 32.869]], "sites_fractional": [["Si", 0.0422, 0.0203, 0.4143], ["Si", 0.2299, 0.2484, 0.4148], ["Si", 0.979, 0.4811, 0.4115], ["Si", 0.3298, 0.7522, 0.4335], ["Si", 0.4753, 0.9811, 0.4125], ["Si", 0.7764, 0.2686, 0.4151], ["Si", 0.5401, 0.5345, 0.415], ["Si", 0.7405, 0.7464, 0.4173], ["Si", 0.122, 0.377, 0.3697], ["Si", 0.3807, 0.1402, 0.3754], ["Si", 0.1286, 0.884, 0.3687], ["Si", 0.3857, 0.6337, 0.3747], ["Si", 0.6344, 0.3798, 0.3738], ["Si", 0.8844, 0.1222, 0.3745], ["Si", 0.6233, 0.8748, 0.373], ["Si", 0.8769, 0.6347, 0.3742], ["Si", 0.9998, 0.2484, 0.33], ["Si", 0.2588, 0.0096, 0.3315], ["Si", 0.0034, 0.7521, 0.3316], ["Si", 0.2553, 0.5061, 0.333], ["Si", 0.5054, 0.2572, 0.3323], ["Si", 0.7521, 0.0012, 0.3329], ["Si", 0.5027, 0.7523, 0.3303], ["Si", 0.7555, 0.5054, 0.3315], ["Si", 0.125, 0.125, 0.2896], ["Si", 0.375, 0.375, 0.2896], ["Si", 0.125, 0.625, 0.2896], ["Si", 0.375, 0.875, 0.2896], ["Si", 0.625, 0.125, 0.2896], ["Si", 0.875, 0.375, 0.2896], ["Si", 0.625, 0.625, 0.2896], ["Si", 0.875, 0.875, 0.2896], ["Si", 0.0, 0.0, 0.2482], ["Si", 0.25, 0.25, 0.2482], ["Si", 0.0, 0.5, 0.2482], ["Si", 0.25, 0.75, 0.2482], ["Si", 0.5, 0.0, 0.2482], ["Si", 0.75, 0.25, 0.2482], ["Si", 0.5, 0.5, 0.2482], ["Si", 0.75, 0.75, 0.2482], ["Si", 0.125, 0.375, 0.2069], ["Si", 0.375, 0.125, 0.2069], ["Si", 0.125, 0.875, 0.2069], ["Si", 0.375, 0.625, 0.2069], ["Si", 0.625, 0.375, 0.2069], ["Si", 0.875, 0.125, 0.2069], ["Si", 0.625, 0.875, 0.2069], ["Si", 0.875, 0.625, 0.2069], ["Si", 0.0, 0.25, 0.1655], ["Si", 0.25, 0.0, 0.1655], ["Si", 0.0, 0.75, 0.1655], ["Si", 0.25, 0.5, 0.1655], ["Si", 0.5, 0.25, 0.1655], ["Si", 0.75, 0.0, 0.1655], ["Si", 0.5, 0.75, 0.1655], ["Si", 0.75, 0.5, 0.1655], ["Si", 0.125, 0.125, 0.1241], ["Si", 0.375, 0.375, 0.1241], ["Si", 0.125, 0.625, 0.1241], ["Si", 0.375, 0.875, 0.1241], ["Si", 0.625, 0.125, 0.1241], ["Si", 0.875, 0.375, 0.1241], ["Si", 0.625, 0.625, 0.1241], ["Si", 0.875, 0.875, 0.1241], ["Si", 0.0041, 0.9988, 0.0849], ["Si", 0.2429, 0.255, 0.0853], ["Si", 0.9944, 0.5042, 0.0822], ["Si", 0.2502, 0.7517, 0.0817], ["Si", 0.4996, 0.999, 0.0814], ["Si", 0.7472, 0.2547, 0.0818], ["Si", 0.5035, 0.4989, 0.0815], ["Si", 0.7386, 0.7586, 0.0815], ["Si", 0.1145, 0.3709, 0.0428], ["Si", 0.3725, 0.1355, 0.0464], ["Si", 0.1333, 0.8877, 0.0412], ["Si", 0.3738, 0.6231, 0.0413], ["Si", 0.6317, 0.3805, 0.0364], ["Si", 0.8745, 0.1199, 0.0464], ["Si", 0.6097, 0.8748, 0.0341], ["Si", 0.87, 0.6357, 0.0425], ["Si", 0.0064, 0.2241, 0.0017], ["Si", 0.2377, 0.0417, 0.0], ["Si", 0.9806, 0.7838, 0.0049], ["Si", 0.2647, 0.4711, 0.0044], ["Si", 0.4755, 0.2686, 0.0016], ["Si", 0.7717, 0.987, 0.0015], ["Si", 0.4968, 0.7198, 0.99], ["Si", 0.7334, 0.5401, 0.9954], ["O", 0.7474, 0.0764, 0.9636], ["O", 0.4233, 0.5341, 0.8943], ["O", 0.2386, 0.9444, 0.7944], ["Al", 0.4781, 0.8978, 0.7295], ["Al", 0.9507, 0.2204, 0.8008], ["O", 0.2419, 0.3267, 0.4564], ["Al", 0.7678, 0.0205, 0.8216], ["Al", 0.8249, 0.051, 0.7368], ["O", 0.966, 0.5257, 0.6935], ["Al", 0.2363, 0.4455, 0.5605], ["O", 0.5466, 0.9583, 0.5948], ["Ge", 0.6017, 0.1355, 0.4828], ["O", 0.5419, 0.6834, 0.5431], ["O", 0.7108, 0.5111, 0.6821], ["Al", 0.7039, 0.2824, 0.8471], ["Ge", 0.8636, 0.9598, 0.5706], ["O", 0.0116, 0.9785, 0.4613], ["O", 0.844, 0.3334, 0.8204], ["Al", 0.9208, 0.6893, 0.5508], ["O", 0.3938, 0.8069, 0.6199], ["O", 0.0153, 0.2533, 0.4908], ["O", 0.6745, 0.9221, 0.8527], ["O", 0.9213, 0.0784, 0.8336], ["Al", 0.4589, 0.0618, 0.9376], ["O", 0.0936, 0.2938, 0.8068], ["Ge", 0.6518, 0.573, 0.5484], ["O", 0.1838, 0.0524, 0.8682], ["O", 0.1213, 0.133, 0.9909], ["Al", 0.506, 0.3896, 0.5758], ["Ge", 0.4162, 0.4078, 0.8641], ["Ge", 0.8419, 0.5804, 0.9057], ["O", 0.81, 0.5004, 0.7635], ["O", 0.5531, 0.9304, 0.6809], ["O", 0.4118, 0.7248, 0.9512], ["Al", 0.085, 0.6835, 0.862], ["Al", 0.724, 0.7876, 0.7663], ["O", 0.5573, 0.3491, 0.8489], ["O", 0.0384, 0.6687, 0.5843], ["Ge", 0.3099, 0.1488, 0.8625], ["O", 0.0042, 0.5868, 0.9009], ["O", 0.6605, 0.0784, 0.5281], ["O", 0.8733, 0.8801, 0.9915], ["Ge", 0.1891, 0.1566, 0.5819], ["O", 0.2161, 0.6238, 0.6806], ["Al", 0.6591, 0.0528, 0.6778], ["Al", 0.2971, 0.066, 0.7695], ["O", 0.2591, 0.5582, 0.6016], ["O", 0.374, 0.3757, 0.9925], ["O", 0.5263, 0.2289, 0.5777], ["O", 0.1465, 0.4987, 0.7572], ["O", 0.0014, 0.7302, 0.5043], ["O", 0.2015, 0.7024, 0.8208], ["O", 0.1027, 0.0987, 0.6215], ["Ge", 0.3252, 0.4989, 0.6477], ["O", 0.7768, 0.0667, 0.597], ["O", 0.7529, 0.7045, 0.8124], ["O", 0.3401, 0.0916, 0.5998], ["O", 0.5501, 0.74, 0.8768], ["Al", 0.0261, 0.0081, 0.8696], ["Ge", 0.8466, 0.1528, 0.9289], ["O", 0.1895, 0.5068, 0.965], ["Al", 0.5406, 0.8462, 0.6352], ["Ge", 0.8269, 0.562, 0.7162], ["Al", 0.8515, 0.5026, 0.8145], ["O", 0.65, 0.7297, 0.6384], ["O", 0.6748, 0.1502, 0.8125], ["O", 0.801, 0.7359, 0.9], ["Al", 0.4723, 0.3891, 0.4958], ["O", 0.1953, 0.7181, 0.4494], ["Al", 0.5105, 0.9073, 0.8805], ["O", 0.93, 0.0116, 0.5252], ["O", 0.8109, 0.7245, 0.7247], ["O", 0.205, 0.1391, 0.732], ["O", 0.8734, 0.3798, 0.4248], ["O", 0.8071, 0.5781, 0.5483], ["Al", 0.1191, 0.5101, 0.7037], ["Ge", 0.2396, 0.3389, 0.793], ["O", 0.4549, 0.0426, 0.7555], ["O", 0.0481, 0.7256, 0.9671], ["O", 0.7798, 0.51, 0.8638], ["O", 0.1701, 0.0912, 0.5346], ["O", 0.8052, 0.8191, 0.454], ["O", 0.4564, 0.5712, 0.668], ["Ge", 0.1141, 0.6357, 0.7824], ["O", 0.6186, 0.6311, 0.9854], ["Al", 0.4476, 0.2052, 0.629], ["Al", 0.9122, 0.8662, 0.4911], ["O", 0.9278, 0.2605, 0.9615], ["O", 0.0677, 0.8499, 0.8604], ["Ge", 0.6247, 0.0973, 0.5811], ["O", 0.9226, 0.1585, 0.7538], ["Al", 0.1054, 0.3777, 0.4815], ["O", 0.3828, 0.4193, 0.5402], ["O", 0.4814, 0.2354, 0.4854], ["O", 0.0491, 0.5125, 0.4542], ["Ge", 0.2801, 0.2564, 0.7068], ["Ge", 0.5668, 0.1902, 0.764], ["Al", 0.0459, 0.1038, 0.5016], ["O", 0.7257, 0.2039, 0.4561], ["O", 0.7558, 0.2226, 0.8937], ["O", 0.6074, 0.5047, 0.5998], ["O", 0.9457, 0.9024, 0.6114], ["O", 0.9952, 0.5999, 0.8192], ["O", 0.6013, 0.1467, 0.6395], ["O", 0.8058, 0.5134, 0.9528], ["O", 0.0983, 0.8666, 0.6734], ["O", 0.2577, 0.6884, 0.5319], ["O", 0.811, 0.9745, 0.6873], ["Al", 0.1906, 0.707, 0.5813], ["Ge", 0.6081, 0.5791, 0.6489], ["O", 0.3273, 0.3472, 0.7479], ["O", 0.956, 0.0465, 0.915], ["Ge", 0.8718, 0.8176, 0.6695], ["O", 0.5107, 0.1947, 0.9617], ["O", 0.5725, 0.8022, 0.7557], ["O", 0.4307, 0.7274, 0.4678], ["O", 0.6497, 0.6305, 0.4298], ["O", 0.5517, 0.011, 0.4536], ["O", 0.3928, 0.1941, 0.6781], ["Al", 0.1235, 0.6204, 0.9378], ["O", 0.6033, 0.4275, 0.5291], ["O", 0.3116, 0.4465, 0.8238], ["O", 0.2183, 0.3958, 0.6776], ["O", 0.1982, 0.8715, 0.5913], ["O", 0.5492, 0.9355, 0.9313], ["Al", 0.2275, 0.8684, 0.8391], ["O", 0.4112, 0.3721, 0.6221], ["O", 0.1421, 0.1277, 0.4248], ["O", 0.3583, 0.8409, 0.8699], ["O", 0.1847, 0.3135, 0.5838], ["O", 0.3327, 0.8445, 0.7154], ["O", 0.0927, 0.7374, 0.7419], ["O", 0.3505, 0.8978, 0.4205], ["O", 0.4405, 0.0703, 0.8812], ["O", 0.2127, 0.6733, 0.8983], ["O", 0.3919, 0.9009, 0.5343], ["Al", 0.3846, 0.691, 0.8975], ["Al", 0.4109, 0.748, 0.5194], ["Ge", 0.1984, 0.7773, 0.7024], ["O", 0.7911, 0.9383, 0.775], ["Ge", 0.6983, 0.7571, 0.8589], ["O", 0.3232, 0.2888, 0.8877], ["O", 0.3168, 0.0197, 0.9602], ["O", 0.8244, 0.8243, 0.5437], ["O", 0.6781, 0.1199, 0.7258], ["Al", 0.095, 0.9409, 0.6261], ["O", 0.4734, 0.4784, 0.4537], ["Al", 0.1356, 0.6405, 0.4922], ["O", 0.3174, 0.187, 0.8092], ["O", 0.1437, 0.488, 0.5192], ["Ge", 0.3635, 0.9283, 0.5846]]}, "structure_after_r2scan": {"lattice_angstrom": [[10.88, 0.0, 0.0], [0.0, 10.88, 0.0], [0.0, 0.0, 32.869]], "sites_fractional": [["Si", 0.0391, 0.0152, 0.414], ["Si", 0.2257, 0.2439, 0.4141], ["Si", 0.9736, 0.4754, 0.4114], ["Si", 0.3242, 0.746, 0.4329], ["Si", 0.4709, 0.9759, 0.4123], ["Si", 0.7709, 0.2635, 0.415], ["Si", 0.5343, 0.5302, 0.4152], ["Si", 0.7353, 0.742, 0.4161], ["Si", 0.1182, 0.374, 0.3697], ["Si", 0.379, 0.1379, 0.3756], ["Si", 0.1269, 0.8797, 0.3681], ["Si", 0.3798, 0.6289, 0.3737], ["Si", 0.6301, 0.3767, 0.3734], ["Si", 0.8808, 0.1182, 0.374], ["Si", 0.6199, 0.8725, 0.3728], ["Si", 0.8745, 0.6311, 0.3744], ["Si", 0.9972, 0.2458, 0.33], ["Si", 0.2578, 0.0083, 0.3317], ["Si", 0.0005, 0.7482, 0.3314], ["Si", 0.2512, 0.5021, 0.3325], ["Si", 0.503, 0.2544, 0.3319], ["Si", 0.7491, 0.9982, 0.3325], ["Si", 0.4999, 0.7496, 0.3304], ["Si", 0.7531, 0.5029, 0.3316], ["Si", 0.125, 0.125, 0.2896], ["Si", 0.375, 0.375, 0.2896], ["Si", 0.125, 0.625, 0.2896], ["Si", 0.375, 0.875, 0.2896], ["Si", 0.625, 0.125, 0.2896], ["Si", 0.875, 0.375, 0.2896], ["Si", 0.625, 0.625, 0.2896], ["Si", 0.875, 0.875, 0.2896], ["Si", 0.0, 0.0, 0.2482], ["Si", 0.25, 0.25, 0.2482], ["Si", 0.0, 0.5, 0.2482], ["Si", 0.25, 0.75, 0.2482], ["Si", 0.5, 0.0, 0.2482], ["Si", 0.75, 0.25, 0.2482], ["Si", 0.5, 0.5, 0.2482], ["Si", 0.75, 0.75, 0.2482], ["Si", 0.125, 0.375, 0.2069], ["Si", 0.375, 0.125, 0.2069], ["Si", 0.125, 0.875, 0.2069], ["Si", 0.375, 0.625, 0.2069], ["Si", 0.625, 0.375, 0.2069], ["Si", 0.875, 0.125, 0.2069], ["Si", 0.625, 0.875, 0.2069], ["Si", 0.875, 0.625, 0.2069], ["Si", 0.0, 0.25, 0.1655], ["Si", 0.25, 0.0, 0.1655], ["Si", 0.0, 0.75, 0.1655], ["Si", 0.25, 0.5, 0.1655], ["Si", 0.5, 0.25, 0.1655], ["Si", 0.75, 0.0, 0.1655], ["Si", 0.5, 0.75, 0.1655], ["Si", 0.75, 0.5, 0.1655], ["Si", 0.125, 0.125, 0.1241], ["Si", 0.375, 0.375, 0.1241], ["Si", 0.125, 0.625, 0.1241], ["Si", 0.375, 0.875, 0.1241], ["Si", 0.625, 0.125, 0.1241], ["Si", 0.875, 0.375, 0.1241], ["Si", 0.625, 0.625, 0.1241], ["Si", 0.875, 0.875, 0.1241], ["Si", 0.0052, 0.997, 0.0846], ["Si", 0.2432, 0.2541, 0.085], ["Si", 0.9956, 0.5029, 0.0821], ["Si", 0.2517, 0.7494, 0.0814], ["Si", 0.4997, 0.9982, 0.0813], ["Si", 0.7488, 0.2524, 0.0815], ["Si", 0.5045, 0.4975, 0.0812], ["Si", 0.7395, 0.7566, 0.0812], ["Si", 0.1132, 0.3677, 0.0426], ["Si", 0.3717, 0.1324, 0.0464], ["Si", 0.1334, 0.8835, 0.0412], ["Si", 0.3735, 0.6192, 0.0409], ["Si", 0.631, 0.3766, 0.0363], ["Si", 0.875, 0.1171, 0.046], ["Si", 0.6093, 0.8717, 0.0343], ["Si", 0.8703, 0.6322, 0.0423], ["Si", 0.0085, 0.2186, 0.0008], ["Si", 0.2375, 0.0362, 0.0003], ["Si", 0.9816, 0.7789, 0.0043], ["Si", 0.2664, 0.4642, 0.0039], ["Si", 0.4759, 0.2631, 0.001], ["Si", 0.773, 0.9805, 0.0017], ["Si", 0.4982, 0.7158, 0.9894], ["Si", 0.7328, 0.5359, 0.996], ["O", 0.7461, 0.0694, 0.9637], ["O", 0.4243, 0.5205, 0.8945], ["O", 0.2369, 0.928, 0.7944], ["Al", 0.472, 0.8834, 0.7301], ["Al", 0.9511, 0.206, 0.8014], ["O", 0.2364, 0.3203, 0.4561], ["Al", 0.7673, 0.0072, 0.823], ["Al", 0.8189, 0.0409, 0.7379], ["O", 0.9591, 0.5122, 0.6937], ["Al", 0.2288, 0.4328, 0.5607], ["O", 0.5416, 0.9463, 0.5947], ["Ge", 0.5952, 0.1276, 0.483], ["O", 0.5358, 0.6708, 0.5421], ["O", 0.7036, 0.4989, 0.6829], ["Al", 0.7046, 0.2689, 0.8475], ["Ge", 0.8574, 0.9463, 0.5704], ["O", 0.0076, 0.9714, 0.4607], ["O", 0.8448, 0.3196, 0.8208], ["Al", 0.9144, 0.6772, 0.5497], ["O", 0.3877, 0.7954, 0.6199], ["O", 0.0089, 0.2426, 0.4889], ["O", 0.6737, 0.9093, 0.8539], ["O", 0.9219, 0.0636, 0.8338], ["Al", 0.4604, 0.0493, 0.939], ["O", 0.0938, 0.28, 0.8067], ["Ge", 0.6452, 0.5607, 0.5488], ["O", 0.1824, 0.0403, 0.8687], ["O", 0.1235, 0.1286, 0.9896], ["Al", 0.4983, 0.3785, 0.576], ["Ge", 0.4176, 0.3938, 0.8647], ["Ge", 0.8415, 0.5685, 0.9066], ["O", 0.8059, 0.487, 0.7646], ["O", 0.5462, 0.9187, 0.6814], ["O", 0.4102, 0.7125, 0.951], ["Al", 0.0844, 0.6686, 0.862], ["Al", 0.7195, 0.7768, 0.7677], ["O", 0.5589, 0.3371, 0.8486], ["O", 0.0334, 0.6548, 0.5824], ["Ge", 0.3101, 0.1337, 0.8638], ["O", 0.0034, 0.5757, 0.9013], ["O", 0.6524, 0.0701, 0.5283], ["O", 0.8739, 0.8747, 0.9905], ["Ge", 0.1823, 0.1434, 0.5822], ["O", 0.2093, 0.6071, 0.6799], ["Al", 0.6506, 0.0421, 0.6794], ["Al", 0.2926, 0.0513, 0.7702], ["O", 0.2531, 0.5464, 0.6013], ["O", 0.3748, 0.3696, 0.9908], ["O", 0.5213, 0.2186, 0.5783], ["O", 0.1439, 0.4854, 0.7569], ["O", 0.9951, 0.7202, 0.5032], ["O", 0.2006, 0.6873, 0.8206], ["O", 0.0948, 0.0833, 0.6211], ["Ge", 0.3166, 0.4876, 0.6482], ["O", 0.7723, 0.0551, 0.5963], ["O", 0.7508, 0.6935, 0.813], ["O", 0.3341, 0.08, 0.5992], ["O", 0.549, 0.7262, 0.8773], ["Al", 0.0263, 0.9934, 0.8704], ["Ge", 0.848, 0.1418, 0.9292], ["O", 0.1874, 0.4977, 0.9651], ["Al", 0.5336, 0.8354, 0.6356], ["Ge", 0.8209, 0.5473, 0.7171], ["Al", 0.8516, 0.4878, 0.8153], ["O", 0.6428, 0.7181, 0.6389], ["O", 0.6757, 0.1368, 0.8131], ["O", 0.8006, 0.7237, 0.9005], ["Al", 0.4649, 0.3803, 0.4958], ["O", 0.1903, 0.7087, 0.4486], ["Al", 0.5092, 0.8929, 0.882], ["O", 0.9233, 0.9996, 0.5249], ["O", 0.8034, 0.7113, 0.7251], ["O", 0.2008, 0.1243, 0.7325], ["O", 0.8666, 0.3757, 0.4245], ["O", 0.8003, 0.5662, 0.547], ["Al", 0.1123, 0.4946, 0.7042], ["Ge", 0.2418, 0.3221, 0.7944], ["O", 0.4487, 0.0289, 0.7551], ["O", 0.0492, 0.7209, 0.9663], ["O", 0.7806, 0.4982, 0.8644], ["O", 0.1625, 0.0818, 0.5343], ["O", 0.8006, 0.8136, 0.4529], ["O", 0.449, 0.5591, 0.6681], ["Ge", 0.1121, 0.6217, 0.7823], ["O", 0.6213, 0.6294, 0.9842], ["Al", 0.4415, 0.1945, 0.629], ["Al", 0.9064, 0.8568, 0.4907], ["O", 0.9308, 0.2519, 0.96], ["O", 0.0675, 0.8358, 0.8602], ["Ge", 0.6194, 0.0863, 0.5819], ["O", 0.9192, 0.1469, 0.7543], ["Al", 0.0993, 0.3683, 0.4816], ["O", 0.375, 0.4073, 0.5402], ["O", 0.4746, 0.2272, 0.4842], ["O", 0.0446, 0.5043, 0.4541], ["Ge", 0.2752, 0.2422, 0.7074], ["Ge", 0.5617, 0.1769, 0.7661], ["Al", 0.0373, 0.0942, 0.5019], ["O", 0.7183, 0.1974, 0.4555], ["O", 0.7574, 0.2099, 0.8935], ["O", 0.6003, 0.4944, 0.6001], ["O", 0.9404, 0.8863, 0.6101], ["O", 0.9936, 0.5858, 0.8192], ["O", 0.5954, 0.1342, 0.64], ["O", 0.8053, 0.503, 0.9537], ["O", 0.0971, 0.851, 0.6724], ["O", 0.2528, 0.6778, 0.5309], ["O", 0.802, 0.9624, 0.6886], ["Al", 0.185, 0.6946, 0.5804], ["Ge", 0.6007, 0.5673, 0.6497], ["O", 0.3255, 0.3313, 0.7484], ["O", 0.9537, 0.0319, 0.9152], ["Ge", 0.8591, 0.8035, 0.6728], ["O", 0.5101, 0.1848, 0.9618], ["O", 0.5689, 0.7915, 0.7564], ["O", 0.4262, 0.7226, 0.4669], ["O", 0.643, 0.6272, 0.4285], ["O", 0.5466, 0.0023, 0.4537], ["O", 0.3852, 0.1804, 0.6776], ["Al", 0.1225, 0.6119, 0.938], ["O", 0.5955, 0.4163, 0.5293], ["O", 0.3144, 0.4316, 0.824], ["O", 0.2117, 0.3804, 0.6782], ["O", 0.1924, 0.8589, 0.5901], ["O", 0.5483, 0.9209, 0.9328], ["Al", 0.2271, 0.8522, 0.8392], ["O", 0.403, 0.3611, 0.6221], ["O", 0.1411, 0.1208, 0.4229], ["O", 0.3579, 0.827, 0.8699], ["O", 0.177, 0.3003, 0.5834], ["O", 0.3303, 0.8246, 0.7148], ["O", 0.0887, 0.7239, 0.7418], ["O", 0.3461, 0.8914, 0.4191], ["O", 0.441, 0.0553, 0.8822], ["O", 0.2126, 0.659, 0.8978], ["O", 0.3864, 0.8901, 0.5341], ["Al", 0.3834, 0.6767, 0.8977], ["Al", 0.406, 0.738, 0.5188], ["Ge", 0.1939, 0.7616, 0.7021], ["O", 0.7875, 0.9266, 0.7757], ["Ge", 0.6972, 0.7443, 0.8599], ["O", 0.3245, 0.2748, 0.8881], ["O", 0.317, 0.0092, 0.9607], ["O", 0.8176, 0.8124, 0.5425], ["O", 0.6723, 0.1105, 0.7269], ["Al", 0.0881, 0.9253, 0.6256], ["O", 0.4692, 0.4714, 0.4537], ["Al", 0.1302, 0.6304, 0.4917], ["O", 0.3166, 0.1703, 0.8101], ["O", 0.1376, 0.4775, 0.5193], ["Ge", 0.3575, 0.9165, 0.5845]]}, "definitions": "The barrier for holes is the channel's valence edge less the insulator's, and that for electrons is the insulator's conduction edge less the channel's. By our own rule, the glass's valence edge passes over one filled level for every 20 anions, which in oxides usually puts it 0.2 to 0.7 eV under the highest, and with nitrogen can put it further. Its conduction edge passes over up to as many empty levels that are spread over fewer than ten atoms.", "run_times": ["r²SCAN and HSE06 on the channel's crystal in our DFT code (8 atoms): 26 s on 16 vCPUs (Intel Xeon).", "melt, quench and vibrations of the glass with PET-MAD, 6 runs (116 atoms): 2,377 to 3,209 s each on 4 vCPUs (AMD EPYC).", "r²SCAN relaxation of the glass in our DFT code, 6 runs (116 atoms): 170 to 387 s each on 16 vCPUs (AMD EPYC, Intel Xeon).", "levels of the glass in our DFT code, once with HSE06 and twice with dielectric-dependent PBE0, 6 runs (116 atoms): 204 to 743 s each on 16 vCPUs (AMD EPYC, Intel Xeon).", "melt and quench of the insulator on the channel with PET-MAD, 10 runs (239 atoms): 960 to 1,611 s each on 16 vCPUs (AMD EPYC, Intel Xeon).", "r²SCAN relaxation of the stack in our DFT code, 10 runs (239 atoms): 114 to 438 s each on 16 vCPUs (AMD EPYC, Intel Xeon)."]}